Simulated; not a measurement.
{"formula": "CsRbWSe4", "space_group": "P2_1/m", "property": "relaxed structure and formation energy", "method": {"name": "r²SCAN+rVV10", "program": "dft"}, "notes": ["A learned potential took the relaxation's first steps, and DFT finished it. No distortion of lower symmetry was looked for, except any that an order of spins or orbitals brings, so the crystal may be unstable against one.", "The values with spin–orbit coupling rest on a further run, with no atom moved. All the others leave it out.", "The hull is built from a list of measured and predicted phases of these elements, in the same method. Most of those were relaxed by a learned potential and then loosely by DFT, which in a few left the potential's cell as it was.", "In our tests the cohesive energies of 22 transition metals missed by 0.4 eV per atom on average, and a compound carries its elements' errors in proportion.", "A label such as Se1 counts that element's sites, in the structure's order.", "The formation energy is relative to bcc Cs, bcc Rb, bcc W and trigonal Se.", "Our list of phases has no other structure of this formula, so none was compared.", "The gap in r²SCAN+rVV10 is typically 20 to 30% too narrow, by our tests."], "values": {"formation_energy_eV_per_atom": -1.007, "energy_above_hull_meV_per_atom": 3, "cohesive_energy_eV_per_atom": 3.98, "band_gap_eV": 1.81, "gap_is_direct": false, "least_direct_gap_eV": 1.85, "density_g_per_cm3": 4.92, "volume_Å3_per_atom": 34.64, "magnetic_order": "none", "formation_energy_with_spin_orbit_eV_per_atom": -1.002, "band_gap_with_spin_orbit_eV": 1.8, "least_direct_gap_with_spin_orbit_eV": 1.83, "dimensions_of_bonding": 3, "is_polar": false, "nearest_neighbours_Å": {"W–Se": 2.31, "Rb–Se": 3.41, "Cs–Se": 3.68}, "neighbours": {"Cs": "10 Se at 3.68 to 4.16 Å", "Rb": "9 Se at 3.41 to 3.88 Å and 1 W at 3.85 Å", "W": "4 Se (2 at 2.31, 1 at 2.32 and 1 at 2.34 Å) [WSe₄ tetrahedron]", "Se1": "1 W at 2.34 Å, 4 Rb (1 at 3.41, 1 at 3.51 and 2 at 3.73 Å) and 1 Cs at 3.68 Å", "Se2": "1 W at 2.32 Å, 1 Rb at 3.42 Å and 3 Cs (2 at 3.69 and 1 at 3.72 Å)", "Se3": "1 W at 2.31 Å, 2 Rb at 3.54 and 3.88 Å and 3 Cs (1 at 3.73, 1 at 3.81 and 1 at 4.16 Å)"}, "lowest_mixture_of_other_formulas": [{"formula": "Cs2WSe4", "space_group": "Pnma", "share_of_atoms": 0.5, "formation_energy_eV_per_atom": -1.039, "structure_is_by_analogy": true}, {"formula": "Rb2WSe4", "space_group": "Pnma", "share_of_atoms": 0.5, "formation_energy_eV_per_atom": -0.981, "structure_is_from": "the Materials Project"}], "energy_above_that_mixture_meV_per_atom": 3}, "structure": {"cell": {"a": 6.892, "b": 7.307, "c": 10.166, "beta": 108.7}, "sites": [["Cs", "2e", 0.2583, 0.25, 0.3881], ["Rb", "2e", 0.6902, 0.25, 0.9847], ["W", "2e", 0.116, 0.25, 0.7737], ["Se", "2e", 0.1974, 0.25, 0.0151], ["Se", "2e", 0.7641, 0.25, 0.6673], ["Se", "4f", 0.2565, 0.5056, 0.7053]], "relaxed_in": "r²SCAN+rVV10", "before_relaxation": {"source": "a calculated one from the Alexandria database", "space_group": "P2_1/m", "cell": {"a": 7.182, "b": 7.464, "c": 10.593, "beta": 109.46}, "sites": [["Cs", "2e", 0.2412, 0.25, 0.3984], ["Rb", "2e", 0.6896, 0.25, 0.9807], ["W", "2e", 0.1127, 0.25, 0.7799], ["Se", "2e", 0.1938, 0.25, 0.0139], ["Se", "2e", 0.7696, 0.25, 0.6732], ["Se", "4f", 0.2503, 0.5025, 0.7146]]}}, "notes_on_the_results": {"notes": ["No moments survive from a start with parallel spins.", "The band gap is indirect, from the zone-boundary point k = (0.5, 0, −0.5) to a point near k = (0.17, 0, 0.08). The least direct gap lies at a point near k = (0.45, 0, −0.04). Here k is in the reciprocal axes of the conventional cell."], "on_the_method": {"known_error": "On compounds with a large volume per atom in our tests, it missed measured formation enthalpies by 0.06 eV per atom and volumes by 1.7% on average. Its competing phases and elements may have used any of our builds. Put on one zero, their energies agreed within 0.13 meV per atom in nine of ten, but about one magnetic run in fifty ended in another state."}}, "run_times": {"relaxation_and_ground_state": ["The learned potential PET-MAD, first guess at the structure, which DFT may not use (14 atoms): 11 s on 4 vCPUs (AMD EPYC).", "r²SCAN+rVV10 single point, 2 runs (14 atoms): 11 s (90 k-points) and 16 s (24 k-points, spin-polarised) on 16 vCPUs (Intel Xeon).", "r²SCAN+rVV10 single point (14 atoms, 12 k-points): 12 s on 4 vCPUs (Intel Xeon).", "r²SCAN+rVV10 relaxation (14 atoms, 24 k-points, 7 steps): 16 s on 16 vCPUs (Intel Xeon).", "r²SCAN+rVV10 single point with band energies, 3 runs (14 atoms, 24 k-points): from 9 s (bands at 39 k-points) to 20 s (bands at 30 k-points) on 16 vCPUs (Intel Xeon), summing to 46 s.", "r²SCAN+rVV10+SOC single point with band energies (14 atoms, 12 k-points, bands at 15 k-points): 21 s on 16 vCPUs (Intel Xeon).", "Together these used 31 vCPU-minutes."]}}